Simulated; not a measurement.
{"formula": "ZnNi2O4", "space_group": "I4_1/amd", "property": "magnetic ground state among collinear orders", "method": {"name": "r²SCAN+U (U = 2.4 eV on Ni)", "program": "dft", "known_error": "On oxides and halides with a U in our tests, it told rightly whether a magnet has a net moment or is an antiferromagnet in 158 of 184, missed measured ordered moments by 0.3 μB on average, and gave an order to 10 of 11 that really have none. Its competing phases and elements may have used one too. Put on one zero, their energies agreed within 0.13 meV per atom in nine of ten, but about one magnetic run in fifty ended in another state."}, "notes": ["The moments are spins alone, and a site's is that within a sphere whose radius is about 0.4 of its atom's shortest bond.", "In our tests on oxides, the gap in r²SCAN with a U missed measured ones by 0.5 eV on average, and was about as often too wide as too narrow.", "With a U, an order of the d orbitals can distort a crystal far more than it really does."], "caution": "Some of these results are doubtful; see the notes after them.", "structure": {"origin_choice": 2, "cell": {"a": 5.602, "c": 8.801}, "sites": [["Zn", "4a", 0, 0.75, 0.125], ["Ni", "8d", 0, 0, 0.5], ["O", "16h", 0, 0.0241, 0.2618]], "relaxed_in": "r²SCAN+U (U = 2.4 eV on Ni)", "starting_structure": "a calculated one from the Materials Project"}, "values": {"magnetic_order": "ferromagnetic", "kind_of_order_is_decided_in_this_method": false, "net_moment_μB_per_formula_unit": 2.0, "magnetisation_T": 0.34, "site_moments_μB": {"Ni": 0.99}, "list_of_orders": [{"order": "parallel spins", "energy_meV_per_magnetic_atom": 0}, {"order": "spins opposed in none of the Ni–Ni pairs at 2.80 Å and all at 2.96 Å", "energy_meV_per_magnetic_atom": 2.7}, {"order": "spins opposed in half of the Ni–Ni pairs at 2.80 Å and half at 2.96 Å", "energy_meV_per_magnetic_atom": 3.2}, {"order": "spins opposed in all of the Ni–Ni pairs at 2.80 Å and half at 2.96 Å", "energy_meV_per_magnetic_atom": 5.1}]}, "ground_state": {"method": "r²SCAN+U", "program": "dft", "energy_above_hull_meV_per_atom": 0}, "notes_on_the_results": {"notes": ["By their coarse meshes of k-points, the list's energies can be several meV off.", "The crystal's relaxation began in space group Fd-3m with 14 atoms in the primitive cell, and didn't keep that symmetry.", "The magnetic order is undecided, since the lowest states are too close to rank with confidence. One of them has opposed spins and no net moment, and the values are for another.", "This is the lowest state found from ten collinear starts. The list's distances and energies, per Ni, are from rougher runs with fewer k-points, on the structure relaxed from parallel spins. With the two compared states relaxed and with the full k-points, the best other state lies 2.4 meV per Ni higher. The list leaves out further states, from +5.7 up.", "The electrons with a U may settle in several states, and this is the lowest that a search found in this cell. The orbitals with a U have less symmetry than the starting structure, and the atoms were free to follow."]}}